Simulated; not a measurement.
{"formula": "Cs2KAs", "space_group": "P6_3/mmc", "property": "refractive index and optical absorption", "method": {"name": "r²SCAN+rVV10 by independent particles, moved to HSE06's gap, without excitons, local fields, phonons or spin–orbit coupling", "program": "dft", "known_error": "In our tests on 54 crystals with direct gaps over 1.2 eV, it missed the refractive index measured below the gap by 3% on average, while Abbe numbers were about a quarter too high, and absorption near the edge was often only half the measured."}, "caution": "The crystal's structure or ground state is in some doubt; see the notes after the results.", "structure": {"cell": {"a": 5.879, "c": 11.448}, "sites": [["Cs", "4f", "1/3", "2/3", 0.5843], ["K", "2b", 0, 0, 0.25], ["As", "2c", "1/3", "2/3", 0.25]], "relaxed_in": "r²SCAN+rVV10", "starting_structure": "a calculated one, made by putting other elements into a structure from the Materials Project or the Crystallography Open Database and relaxing it with the learned potential PET-OMat"}, "values": {"refractive_index_at_long_wavelengths": 2.63, "electronic_permittivity": 6.94, "refractive_index_at_589_nm": 1.58, "refractive_index_at_589_nm_by_polarisation": {"across c": 1.24, "along c": 2.31}, "birefringence_at_long_wavelengths": 0.057, "birefringence_at_589_nm": 1.072, "abbe_number": null, "onset_of_direct_absorption_at_1_per_μm_eV": 1.08, "onset_above_band_gap_eV": 0.4, "onset_of_direct_absorption_at_10_per_μm_eV": 1.62, "direct_absorption_at_589_nm_per_μm": 54, "efficiency_of_an_ideal_solar_cell_0.5_μm_thick_by_direct_absorption_percent": 15.9}, "ground_state": {"method": "r²SCAN+rVV10", "program": "dft", "energy_above_hull_meV_per_atom": 0, "magnetic_order": "none"}, "notes_on_the_results": {"notes": ["Every transition is moved up by 0.30 eV, which makes the least direct gap 0.88 eV, as in HSE06. The band gap in HSE06 is 0.68 eV, and without phonons nothing is absorbed between the two.", "The transition across r²SCAN+rVV10's least direct gap, at Γ, is forbidden or nearly so: its Kane energy 2|p|²/m is under 0.01 eV. The first transition at that point whose mean Kane energy is 1 eV or more lies 0.37 eV higher.", "Some polarisation reaches 1 per μm at 0.97 eV, and at 1.26 eV all of them do, a spread of 0.28 eV. By axis, it is first reached at 1.26 eV across c and 0.97 eV along c.", "Up to 8 eV, the mean ε₂, smoothed by 0.1 eV, has peaks of 12 at 2.0 eV, 7.2 at 3.3 eV, 8.6 at 3.8 eV and 2.4 at 6.2 eV.", "Light of 589 nm lies above the direct gap, so the index there is the real part of a complex one, which we haven't tested and which can change fast with the wavelength. The mean index doesn't rise from 656 nm to 486, where it is 3.62 and 1.17, so it has no Abbe number.", "Sunlight (AM1.5G) offers 61.1 mA/cm² above the band gap of 0.68 eV, of which a film 500 nm thick on a mirror, with no reflection at its front, absorbs 44.0 by direct transitions. With only the radiative loss of a perfect absorber with that gap, a film's efficiency would be 15.9%.", "The onsets share the error of HSE06's gap. In our tests on 27 semiconductors to which it gave under 1 eV, HSE06 missed the measured gap by 0.2 eV on average.", "The remaining notes are on the crystal's structure and ground state.", "In r²SCAN+rVV10, a gap as narrow as this crystal's is often half the real one, or less."]}, "run_times": {"this_property": ["HSE06 single point with band energies (8 atoms, 75 k-points, bands at 6 k-points): 61 s on 16 vCPUs (Intel Xeon).", "r²SCAN+rVV10 single point with independent-particle optics (8 atoms, 108 k-points, 99 bands, k·p interpolation between the k-points): 63 s on 4 vCPUs (Intel Xeon).", "r²SCAN+rVV10 single point with independent-particle optics (8 atoms, 108 k-points, 1 k-point for the optics, 16 empty bands): 29 s on 4 vCPUs (Intel Xeon).", "Together these used 22 vCPU-minutes."]}}